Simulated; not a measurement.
{"formula": "Zr2AuZn6", "space_group": "P-3m1", "property": "relaxed structure and formation energy", "method": {"name": "r²SCAN", "program": "dft", "known_error": "On alloys and other crystals with few anions or none in our tests, it missed measured formation enthalpies by 0.05 eV per atom and volumes by 1.5% on average. Its competing phases and elements may have used any of our builds. Put on one zero, their energies agreed within 0.13 meV per atom in nine of ten, but about one magnetic run in fifty ended in another state."}, "notes": ["A learned potential took the relaxation's first steps, and DFT finished it. No distortion of lower symmetry was looked for, except any that an order of spins or orbitals brings, so the crystal may be unstable against one.", "The values with spin–orbit coupling rest on a further run, with no atom moved. All the others leave it out.", "The hull is built from a list of measured and predicted phases of these elements, in the same method. Most of those were relaxed by a learned potential and then loosely by DFT, which in a few left the potential's cell as it was.", "In our tests the cohesive energies of 22 transition metals missed by 0.4 eV per atom on average, and a compound carries its elements' errors in proportion.", "The states at the Fermi level are averaged over about 0.1 eV.", "The formation energy is relative to ω-Zr (lower in r²SCAN than its usual form), fcc Au and hcp Zn.", "Our list of phases has no other structure of this formula, so none was compared."], "values": {"formation_energy_eV_per_atom": -0.288, "energy_above_hull_meV_per_atom": 60, "cohesive_energy_eV_per_atom": 2.91, "band_gap_eV": 0.0, "states_at_fermi_level_per_eV_per_atom": 0.53, "unenhanced_sommerfeld_coefficient_mJ_per_K2_per_mol_of_atoms": 1.24, "density_g_per_cm3": 8.73, "volume_Å3_per_atom": 16.31, "magnetic_order": "none", "formation_energy_with_spin_orbit_eV_per_atom": -0.297, "band_gap_with_spin_orbit_eV": 0.0, "states_at_fermi_level_with_spin_orbit_per_eV_per_atom": 0.53, "dimensions_of_bonding": 3, "is_polar": false, "nearest_neighbours_Å": {"Zn–Zn": 2.52, "Au–Zn": 2.55, "Zr–Zn": 2.97}, "neighbours": {"Zr": "12 Zn (6 at 2.97, 3 at 3.01 and 3 at 3.32 Å), 3 Au at 3.26 Å and 3 Zr at 3.51 Å", "Au": "6 Zn at 2.55 Å and 6 Zr at 3.26 Å [icosahedron]", "Zn": "6 Zn (2 at 2.52, 2 at 2.53 and 2 at 2.97 Å), 1 Au at 2.55 Å and 4 Zr (2 at 2.97, 1 at 3.01 and 1 at 3.32 Å)"}, "lowest_mixture_of_other_formulas": [{"formula": "ZrZn4", "space_group": "Fm-3m", "share_of_atoms": 0.505, "formation_energy_eV_per_atom": -0.284, "structure_is_by_analogy": true}, {"formula": "ZrAuZn", "space_group": "P6_3/mmc", "share_of_atoms": 0.303, "formation_energy_eV_per_atom": -0.536, "structure_is_from": "Alexandria"}, {"formula": "Zr2AuZn16", "space_group": "R3m", "share_of_atoms": 0.192, "formation_energy_eV_per_atom": -0.216, "structure_is_from": "Alexandria"}], "energy_above_that_mixture_meV_per_atom": 60}, "structure": {"cell": {"a": 5.49, "c": 5.625}, "sites": [["Zr", "2d", "1/3", "2/3", 0.1346], ["Au", "1a", 0, 0, 0], ["Zn", "6i", 0.1806, 0.8194, 0.6653]], "relaxed_in": "r²SCAN", "before_relaxation": {"source": "a calculated one from the Alexandria database", "space_group": "P-3m1", "cell": {"a": 5.509, "c": 5.775}, "sites": [["Zr", "2d", "1/3", "2/3", 0.1263], ["Au", "1a", 0, 0, 0], ["Zn", "6i", 0.1794, 0.8206, 0.6659]]}}, "notes_on_the_results": {"notes": ["No lower state came from starting with parallel or opposed spins."]}, "run_times": {"relaxation_and_ground_state": ["The learned potential PET-MAD, first guess at the structure, which DFT may not use (9 atoms): 14 s on 4 vCPUs (AMD EPYC).", "r²SCAN single point, 8 runs (9 atoms): from 9 s (384 k-points, light settings) to 26 s (336 k-points, spin-polarised, light settings) on 4 vCPUs (AMD EPYC), summing to 2.0 min.", "r²SCAN single point, 4 runs (18 atoms, spin-polarised, light settings): from 13 s (192 k-points) to 26 s (168 k-points) on 16 vCPUs (AMD EPYC), summing to 72 s.", "r²SCAN relaxation (9 atoms, 336 k-points, 7 steps): 12 s on 16 vCPUs (AMD EPYC).", "r²SCAN single point with band energies (9 atoms, 336 k-points, bands at 162 k-points): 8 s on 16 vCPUs (AMD EPYC).", "r²SCAN single point with density of states (9 atoms, 135 k-points, 1,080-point k-mesh for the density of states): 16 s on 4 vCPUs (AMD EPYC).", "r²SCAN+SOC single point with density of states (9 atoms, 135 k-points, 1,080-point k-mesh for the density of states): 18 s on 16 vCPUs (AMD EPYC).", "Together these used 40 vCPU-minutes."]}}